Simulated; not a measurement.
{"formula": "Ti8Ga4CN3", "space_group": "P-3m1", "property": "orbital make-up of the electronic states", "method": {"name": "r²SCAN, with Löwdin's projections of the states", "program": "our DFT code", "known_error": "In our tests on 61 crystals, our DFT code and VASP agreed within 0.05 eV on a centre and 1 point on a share nine times in ten, but another choice of orbitals often changes a share by 10 to 60% of itself, and typically moves a centre by 0.1 eV, or by 0.3 for an early metal's d and 0.7 for a metal's p."}, "notes": ["Our DFT code projects the states on free atoms' orbitals, made orthogonal by Löwdin's method, and our own script averages over energy, so counts and shares are approximate.", "A shell's centre is the mean energy of the middle 80% of its filled states, over all its element's atoms, and its marks are the means around their 10% and 90% points. Its count includes its share of the bonds, so a formally empty shell has one too.", "What a shell has below the lowest energy that is counted, as in the 2s bands of N, O and F, is left out, so its count can be short.", "Energies are from the Fermi level, and states are counted down to −12 eV, or −17 for Ga 4s. A shell may have gaps between its marks, so its centre is a mean and needn't be a level. Weight in a distant band can pull a mark far out, and the centre too.", "Densities of states are of both spins, and are converged to about 5%, except beside narrow peaks and in dips. Those at the Fermi level are averaged over about 0.1 eV, so beside a steep edge they take in its tail.", "The rest of the states lies in shells that aren't named, such as most elements' outer s, or in no orbital, as between the atoms. Most metals' empty p shells aren't projected on, so their neighbours' counts and shares take in part of that weight."], "structure": {"cell": {"a": 3.018, "c": 26.504}, "sites": [["Ti", "2d", "1/3", "2/3", 0.0437], ["Ti", "2d", "1/3", "2/3", 0.2083], ["Ti", "2d", "1/3", "2/3", 0.5432], ["Ti", "2d", "1/3", "2/3", 0.7055], ["Ga", "2d", "1/3", "2/3", 0.3756], ["Ga", "2d", "1/3", "2/3", 0.8736], ["C", "1a", 0, 0, 0], ["N", "1b", 0, 0, 0.5], ["N", "2c", 0, 0, 0.2511]], "relaxed_in": "r²SCAN", "starting_structure": "a calculated one, made by putting other elements into a structure from the Materials Project or the Crystallography Open Database and relaxing it with the learned potential PET-OMat"}, "values": {"filled_shells": {"Ti 3d": {"electrons_per_atom": 2.7, "centre_eV": -2.54, "lower_mark_eV": -6.1, "upper_mark_eV": -0.4}, "Ga 4s": {"electrons_per_atom": 1.2, "centre_eV": -6.24, "lower_mark_eV": -9.1, "upper_mark_eV": -2.9}, "Ga 4p": {"electrons_per_atom": 2.3, "centre_eV": -2.88, "lower_mark_eV": -7.3, "upper_mark_eV": -1.1}, "C 2p": {"electrons_per_atom": 3.3, "centre_eV": -3.51, "lower_mark_eV": -4.9, "upper_mark_eV": -2.3}, "N 2p": {"electrons_per_atom": 4.1, "centre_eV": -5.61, "lower_mark_eV": -6.8, "upper_mark_eV": -4.7}}, "states_at_the_fermi_level_per_eV_per_atom": 0.41, "mean_states_per_eV_per_atom_in_ranges_from_the_fermi_level": {"−1.5 to 0 eV": 0.46, "−0.3 to 0 eV": 0.4, "0 to 0.3 eV": 0.4, "0 to 1.5 eV": 0.59}, "shares_at_the_fermi_level_percent": {"Ti 3d": 86, "Ga 4p": 8, "N 2p": 1, "Ga 4s": 1, "the rest": 4}, "states_at_the_fermi_level_per_eV_per_atom_of_its_element": {"Ti 3d": 0.71, "Ga 4s": 0.011, "Ga 4p": 0.13, "C 2p": 0.024, "N 2p": 0.027}}, "ground_state": {"method": "r²SCAN", "program": "our DFT code", "energy_above_hull_meV_per_atom": 2, "magnetic_order": "none"}, "notes_on_the_results": {"notes": ["Within 1.5 eV of the Fermi level the density of states, per eV and atom and averaged over about 0.1 eV, is highest (0.91) at +1.25 eV. Within 1.5 eV of the Fermi level it is lowest (0.34) at −0.50 eV."]}, "run_times": {"this_property": ["Our DFT code, r²SCAN single point with density of states (16 atoms, 588 k-points, 1,875-point k-mesh for the density of states): 36 s on 16 vCPUs (AMD EPYC)."]}}